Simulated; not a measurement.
{"formula": "Ir2SnSi2", "space_group": "I4/mmm", "property": "orbital make-up of the electronic states", "method": {"name": "r²SCAN, with Löwdin's projections of the states", "program": "our DFT code", "known_error": "In our tests on 61 crystals, our DFT code and VASP agreed within 0.05 eV on a centre and 1 point on a share nine times in ten, but another choice of orbitals often changes a share by 10 to 60% of itself, and typically moves a centre by 0.1 eV, or by 0.3 for an early metal's d and 0.7 for a metal's p."}, "notes": ["Our DFT code projects the states on free atoms' orbitals, made orthogonal by Löwdin's method, and our own script averages over energy, so counts and shares are approximate.", "A shell's centre is the mean energy of the middle 80% of its filled states, over all its element's atoms, and its marks are the means around their 10% and 90% points. Its count includes its share of the bonds, so a formally empty shell has one too.", "Energies are from the Fermi level, and states are counted down to −12 eV, or −17 for Sn 5s, Sn 5p and Si 3p. A shell may have gaps between its marks, so its centre is a mean and needn't be a level. Weight in a distant band can pull a mark far out, and the centre too.", "Densities of states are of both spins, and are converged to about 5%, except beside narrow peaks and in dips. Those at the Fermi level are averaged over about 0.1 eV, so beside a steep edge they take in its tail.", "The rest of the states lies in shells that aren't named, such as most elements' outer s, or in no orbital, as between the atoms. Most metals' empty p shells aren't projected on, so their neighbours' counts and shares take in part of that weight.", "These states are calculated without spin–orbit coupling, which would split Ir 5d and Sn 5p.", "The remaining notes are on the crystal's structure and ground state.", "r²SCAN puts grey tin, the reference for Sn, about 0.1 eV per atom too far below white tin, the metal (against the real difference in Mehl et al., arXiv:2010.07168). So a metal's formation energy can be about 0.1 eV too high for each Sn atom, as our fit to measured intermetallics also finds, with a wide scatter. That changes its energy above the hull only where elemental Sn is a competing phase."], "values": {"filled_shells": {"Ir 5d": {"electrons_per_atom": 8.1, "centre_eV": -3.97, "lower_mark_eV": -6.7, "upper_mark_eV": -1.9}, "Sn 5s": {"electrons_per_atom": 1.6, "centre_eV": -7.28, "lower_mark_eV": -9.8, "upper_mark_eV": -1.7}, "Sn 5p": {"electrons_per_atom": 2.6, "centre_eV": -3.76, "lower_mark_eV": -7.8, "upper_mark_eV": -0.8}, "Si 3p": {"electrons_per_atom": 2.6, "centre_eV": -5.86, "lower_mark_eV": -10.3, "upper_mark_eV": -2.1}}, "states_at_the_fermi_level_per_eV_per_atom": 0.34, "mean_states_per_eV_per_atom_in_ranges_from_the_fermi_level": {"−1.5 to 0 eV": 0.33, "−0.3 to 0 eV": 0.3, "0 to 0.3 eV": 0.37, "0 to 1.5 eV": 0.38}, "shares_at_the_fermi_level_percent": {"Ir 5d": 37, "Sn 5p": 19, "Si 3p": 17, "Sn 5s": 8, "the rest": 19}, "states_at_the_fermi_level_per_eV_per_atom_of_its_element": {"Ir 5d": 0.31, "Sn 5s": 0.13, "Sn 5p": 0.33, "Si 3p": 0.14}}, "structure": {"cell": {"a": 3.717, "c": 11.832}, "sites": [["Ir", "4e", 0, 0, 0.3745], ["Sn", "2a", 0, 0, 0], ["Si", "4d", 0, 0.5, 0.25]], "relaxed_in": "r²SCAN", "starting_structure": "a calculated one from the Alexandria database"}, "ground_state": {"method": "r²SCAN", "program": "our DFT code", "energy_above_hull_meV_per_atom": 124, "magnetic_order": "none"}, "notes_on_the_results": {"notes": ["Within 1.5 eV of the Fermi level the density of states, per eV and atom and averaged over about 0.1 eV, is highest (0.44) at +0.65 eV. Within 1.5 eV of the Fermi level it is lowest (0.26) at the lower end of that range."]}, "run_times": {"this_property": ["Our DFT code, r²SCAN single point with density of states (5 atoms, 10×10×10 k-mesh, 19×19×19 k-mesh for the density of states): 15 s on 16 vCPUs (Intel Xeon)."]}}